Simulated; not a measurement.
{"formula": "Rh2PdIn3", "space_group": "P4/mmm", "property": "optical response and colour of a metal", "method": {"name": "r²SCAN", "program": "dft", "known_error": "In our tests on 21 metals, its reflectance near 633 nm missed the measured one by 4 percentage points in the median, but by 19 to 28 in copper, TiN and AuAl₂, and in an earlier test by 38 in VN."}, "notes": ["The spectrum is that of independent particles, without local fields or spin–orbit coupling. The free electrons' damping isn't calculated, but taken as 0.1 eV. The transitions between bands are smeared by 0.1 eV, and their lifetimes, which would smooth peaks and dips, are left out.", "A reflectance is a flat surface's at normal incidence, and the colour is that of its mirror reflection in daylight. They and ε are means over polarisations. The film is free-standing and has that mean ε, and the sunlight is AM1.5G. The sphere is far smaller than the wavelength, and a value for a range is a mean over photon energy.", "The lowest plasmon is taken as the first energy at which ε₁ rises through zero with an ε₂ under 2, or under 5 if that zero is sharp. The strongest peak of energy loss can lie far higher. Over 8 eV ε₁ often grazes zero, so the plasmon can be many eV wide, and another zero could have counted. Its energy hasn't been tested against measurement."], "values": {"unscreened_plasma_energy_of_free_electrons_eV": 5.16, "least_unscreened_plasma_energy_over_polarisations_eV": 4.68, "polarisation_of_plasmon_and_onset": "along c", "lowest_plasmon_eV": 11.8, "interband_onset_eV": null, "reflectance_percent": {"450 nm": 41, "550 nm": 43, "633 nm": 50, "650 nm": 51}, "permittivity_at_633_nm": {"ε1": -2.2, "ε2": 11}, "interband_ε2": {"0.5 eV": 53, "0.75 eV": 42, "1 eV": 21, "1.25 eV": 14, "1.5 eV": 12, "2 eV": 11, "3 eV": 9.4, "5 eV": 9.0}, "plasmonic_quality_−ε1/ε2_at_633_nm": 0.2, "colour_CIELAB": {"L*": 72, "a*": 5, "b*": 4, "C*": 6}, "sunlight_absorbed_by_an_opaque_piece_percent": 41, "daylight_through_a_10_nm_film_percent": 40, "width_of_hyperbolic_range_eV": 0.0, "absorption_of_a_small_sphere_in_water_um2_per_um3": {"400 to 700 nm": 23, "700 to 1350 nm": 7.3}, "mean_interband_ε2_from_800_to_2500_nm": 27}, "structure": {"cell": {"a": 3.141, "c": 10.208}, "sites": [["Rh", "2g", 0, 0, 0.3363], ["Pd", "1a", 0, 0, 0], ["In", "1d", 0.5, 0.5, 0.5], ["In", "2h", 0.5, 0.5, 0.1724]], "relaxed_in": "r²SCAN", "starting_structure": "a calculated one from the Alexandria database"}, "ground_state": {"method": "r²SCAN", "program": "dft", "energy_above_hull_meV_per_atom": 9, "magnetic_order": "none"}, "notes_on_the_results": {"notes": ["The free electrons' plasma energy is 5.16 eV (4.7 across c and 6.0 along c). The plasmon is given for light polarised along c, where the crystal conducts best. That polarisation's ε₁ first rises through zero at 2.41 eV, but with an ε₂ of 8.9 that is too damped to count as a plasmon. The lowest zero that is sharp, or has little loss, is the plasmon at 11.80 eV.", "Up to 8 eV, the mean ε₂ of the transitions between bands has a local peak of 9.3 at 6.5 eV. For light polarised along c, the ε₂ of the transitions between bands is already over 1 at 0.3 eV, the lowest energy that is looked at, so no onset is given. A clear window, in which it stays under 1 just above the plasmon, is looked for only where the plasmon lies under 5 eV.", "At 633 nm, by axis, ε is −0.51 + 12i across c and −5.7 + 8.7i along c. Depending on the polarisation, it reflects 46% across c and 58% along c, a contrast of 11 points by the unrounded values.", "Between 0.5 and 5 eV, a small sphere of it in water absorbs with its most prominent peak at 3.99 eV, where its cross-section for each volume is 39 μm² per μm³ and ε is −0.06 + 6.7i for the polarisation that absorbs most. The sphere's plasmon needs ε₁ near −3.5 and a small ε₂.", "From 3.16 eV to 4.00 eV, ε₁ is negative for one polarisation and positive for another, and that is the widest of several such stretches. But to count as hyperbolic it has to be larger in size than ε₂ in both, and no such range is 0.05 eV wide. Within that stretch it comes nearest at 3.84 eV, where ε is 2.6 + 7.0i across c and −0.49 + 7.7i along c."]}, "run_times": {"this_property": ["r²SCAN single point with independent-particle optics (6 atoms, 588 k-points, 147-point k-mesh for the optics, 93 bands, k·p interpolation between the k-points): 53 s on 4 vCPUs (AMD EPYC)."]}}